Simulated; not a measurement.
{"formula": "Rb2Hg3Sn2S8", "space_group": "P2_1/c", "property": "effective masses", "method": {"name": "r²SCAN+rVV10 without spin–orbit coupling or phonons, as the bare bands' conductivity masses, averaged over each edge's carriers at 300 K", "program": "The DFT code and BoltzTraP2 26.3.1", "known_error": "We have no test on bands as narrow as its holes', whose masses depend strongly on the functional, and whose real carriers often hop as small polarons, while in our tests the electrons' masses of 12 semiconductors were 8% off HSE06's."}, "notes": ["A carrier's mass is the harmonic mean over directions.", "The distance to the next band is the least at one k-point, among the states within 0.1 eV of the edge.", "Coordinates of k are in the reciprocal axes of the conventional cell.", "The remaining notes are on the crystal's structure and ground state.", "The gap in r²SCAN+rVV10 is typically 20 to 30% too narrow, by our tests."], "caution": "Some of these results are doubtful; see the notes after them.", "values": {"electron_mass_mₑ": 0.43, "electron_masses_by_direction_mₑ": {"at 15° from [101]": 0.39, "along b": 0.44, "along [10−1]": 0.46}, "electron_density_of_states_mass_mₑ": 0.42, "effective_density_of_conduction_states_at_300_K_per_cm3": 6.8e+18, "conduction_bottom_at": "Γ", "distance_to_the_next_conduction_band_eV": 0.52, "hole_mass_mₑ": 5.2, "hole_masses_by_direction_mₑ": {"along b": 2.6, "along c": 6.6, "normal to the bc plane": 22}, "hole_density_of_states_mass_mₑ": 9.3, "effective_density_of_valence_states_at_300_K_per_cm3": 7.1e+20, "valence_top_at": "near k = (0.16, 0.41, −0.14)", "distance_to_the_next_valence_band_eV": 0.0}, "structure": {"cell": {"a": 10.151, "b": 6.551, "c": 13.314, "beta": 96.74}, "sites": [["Rb", "4e", 0.2296, 0.154, 0.3109], ["Hg", "2a", 0, 0, 0], ["Hg", "4e", 0.5008, 0.7111, 0.3897], ["Sn", "4e", 0.2791, 0.6883, 0.081], ["S", "4e", 0.0729, 0.7024, 0.6415], ["S", "4e", 0.2664, 0.6818, 0.4105], ["S", "4e", 0.27, 0.1787, 0.5743], ["S", "4e", 0.4645, 0.6747, 0.6812]], "relaxed_in": "r²SCAN+rVV10", "starting_structure": "a calculated one from the Materials Project"}, "ground_state": {"method": "r²SCAN+rVV10", "program": "dft", "energy_above_hull_meV_per_atom": 8, "magnetic_order": "none"}, "notes_on_the_results": {"notes": ["HSE06 puts the valence top at Γ, so the holes' masses may differ from these."]}, "run_times": {"this_property": ["r²SCAN+rVV10 single point with band energies, 7 runs (30 atoms, 12 k-points): from 11 s (bands at 1 k-point) to 1.9 min (bands at 320 k-points) on 16 vCPUs (AMD EPYC), summing to 6.3 min.", "BoltzTraP2, band interpolation and Boltzmann transport (30 atoms, 10 bands, 431 irreducible k-points): 9 s on 4 vCPUs (Intel Xeon).", "Together these used 1.7 vCPU-hours."]}}